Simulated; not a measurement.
{"formula": "KLi4Zn3F12", "space_group": "Im-3", "property": "relaxed structure and formation energy", "method": {"name": "r²SCAN", "program": "dft", "known_error": "On oxides and halides in our tests, it missed measured formation enthalpies by 0.07 eV per atom and volumes by 1% on average. Its competing phases and elements may have used any of our builds. Put on one zero, their energies agreed within 0.13 meV per atom in nine of ten, but about one magnetic run in fifty ended in another state."}, "notes": ["A learned potential took the relaxation's first steps, and DFT finished it. No distortion of lower symmetry was looked for, except any that an order of spins or orbitals brings, so the crystal may be unstable against one.", "The hull is built from a list of measured and predicted phases of these elements, in the same method. Most of those were relaxed by a learned potential and then loosely by DFT, which in a few left the potential's cell as it was.", "The states at the Fermi level are averaged over about 0.1 eV.", "The formation energy is relative to bcc K, bcc Li, hcp Zn and F₂ molecules.", "Our list of phases has no other structure of this formula, so none was compared.", "Without a U, r²SCAN can turn an insulating oxide or halide with moments into a metal.", "r²SCAN can give a metal moments that are too large, or that the real one lacks, and can choose the wrong order."], "caution": "Some of these results are doubtful; see the notes after them.", "values": {"formation_energy_eV_per_atom": -2.708, "energy_above_hull_meV_per_atom": 55, "cohesive_energy_eV_per_atom": 3.81, "band_gap_eV": 0.0, "states_at_fermi_level_per_eV_per_atom": 0.75, "unenhanced_sommerfeld_coefficient_mJ_per_K2_per_mol_of_atoms": 1.77, "density_g_per_cm3": 3.92, "volume_Å3_per_atom": 10.39, "magnetic_order": "ferromagnetic", "kind_of_order_is_decided_in_this_method": false, "net_moment_μB_per_formula_unit": 1.0, "dimensions_of_bonding": 3, "is_polar": false, "nearest_neighbours_Å": {"Zn–F": 1.91, "Li–F": 2.0, "K–F": 2.74}, "neighbours": {"K": "12 F at 2.74 Å [KF₁₂ icosahedron]", "Li": "6 F at 2.00 Å [LiF₆ octahedron, angles 86 to 94°]", "Zn": "4 F at 1.91 Å [ZnF₄ square]", "F": "1 Zn at 1.91 Å, 2 Li at 2.00 Å and 1 K at 2.74 Å"}, "shortest_distances_of_other_pairs_Å": {"K–Li": 3.23, "Li–Zn": 3.23, "K–Zn": 3.73, "Li–Li": 3.73, "Zn–Zn": 3.73}, "lowest_mixture_of_other_formulas": [{"formula": "LiF", "space_group": "Fm-3m", "share_of_atoms": 0.4, "formation_energy_eV_per_atom": -3.171, "structure_is_from": "the Materials Project"}, {"formula": "K3Zn5F15", "space_group": "P4/mbm", "share_of_atoms": 0.383, "formation_energy_eV_per_atom": -2.546, "structure_is_by_analogy": true}, {"formula": "ZnF2", "space_group": "P4_2/mnm", "share_of_atoms": 0.2, "formation_energy_eV_per_atom": -2.591, "structure_is_from": "the Materials Project"}, {"formula": "F2", "space_group": "C2/c", "share_of_atoms": 0.017, "formation_energy_eV_per_atom": -0.048, "structure_is_from": "the Materials Project"}], "energy_above_that_mixture_meV_per_atom": 55}, "structure": {"cell": {"a": 7.462}, "sites": [["K", "2a", 0, 0, 0], ["Li", "8c", 0.25, 0.25, 0.25], ["Zn", "6b", 0, 0.5, 0.5], ["F", "24g", 0, 0.1809, 0.3191]], "relaxed_in": "r²SCAN", "before_relaxation": {"source": "a calculated one from the Alexandria database", "space_group": "Im-3", "cell": {"a": 7.65}, "sites": [["K", "2a", 0, 0, 0], ["Li", "8c", 0.25, 0.25, 0.25], ["Zn", "6b", 0, 0.5, 0.5], ["F", "24g", 0, 0.179, 0.3194]]}}, "notes_on_the_results": {"notes": ["Through its 6 F, Li shares corners with 6 Li (Li–F–Li 137°) and 6 Zn. Through its 4 F, Zn shares corners with 8 Li. That count leaves out K.", "The magnetic order is undecided, since a rougher run with opposed spins, which are slight within the atomic spheres, ended near or below parallel spins and wasn't followed up.", "Its Fermi level lies less than 0.1 eV above a gap of about 0.3 eV, with 2 electrons between them for every 20 atoms, and less than 0.1 eV below a gap of about 5.7 eV, with 1 hole between them for every 20 atoms. A functional without exact exchange, or a high symmetry, can spread out a carrier that the real crystal traps."]}, "run_times": {"relaxation_and_ground_state": ["The learned potential PET-MAD, first guess at the structure, which DFT may not use (20 atoms): 16 s on 4 vCPUs (Intel Xeon).", "r²SCAN single point, 6 runs (20 atoms): from 8 s (5×5×5 k-mesh, light settings) to 19 s (8×8×8 k-mesh) on 4 vCPUs (Intel Xeon), summing to 76 s.", "r²SCAN single point, 4 runs (spin-polarised): from 11 s to 78 s (both of those: 40 atoms, 108 k-points, light settings) on 16 vCPUs (Intel Xeon), summing to 1.9 min.", "r²SCAN relaxation (20 atoms, 6×6×6 k-mesh, spin-polarised, 5 steps): 7 s on 16 vCPUs (Intel Xeon).", "r²SCAN single point with band energies, 2 runs (20 atoms, 8×8×8 k-mesh, spin-polarised): 11 s (bands at 16 k-points) and 21 s (bands at 64 k-points) on 16 vCPUs (Intel Xeon).", "Together these used 47 vCPU-minutes."]}}